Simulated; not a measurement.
{"formula": "Rb2AlH5", "space_group": "P4/mmm", "property": "electric field gradients and quadrupole couplings", "method": {"name": "r²SCAN", "program": "dft", "known_error": "In our tests on 74 crystals, 83 quadrupole couplings of various elements lay typically 10% from the measured ones, and within 25% four times in five, though small ones can be far off."}, "notes": ["The gradients are for atoms at rest. Vzz is the tensor's principal value of largest size. A coupling is the size of eQVzz/h, for the isotope's tabulated quadrupole moment Q (Stone, IAEA, INDC(NDS)-0833, 2021). A site's number counts its element's sites in the structure's order.", "Our tests had no ²H.", "The remaining notes are on the crystal's structure and ground state.", "The gap in r²SCAN is typically 20 to 30% too narrow, by our tests."], "caution": "The crystal's structure or ground state is in some doubt; see the notes after the results.", "values": {"sites": {"Rb": {"Vzz_1e21_V_per_m2": -4.07, "asymmetry": 0.66, "isotope": "87Rb", "quadrupole_coupling_size_MHz": 13.1, "highest_NQR_line_MHz": 7.03}, "Al": {"Vzz_1e21_V_per_m2": 3.67, "asymmetry": 0.0, "Vzz_axis": "along c (towards a neighbouring H)", "isotope": "27Al", "quadrupole_coupling_size_MHz": 13.0, "highest_NQR_line_MHz": 3.91}, "H1": {"Vzz_1e21_V_per_m2": 0.87, "asymmetry": 0.0, "isotope": "2H", "quadrupole_coupling_size_MHz": 0.06, "highest_NQR_line_MHz": 0.045}, "H2": {"Vzz_1e21_V_per_m2": 0.55, "asymmetry": 0.06, "isotope": "2H", "quadrupole_coupling_size_MHz": 0.038, "highest_NQR_line_MHz": 0.029}}}, "structure": {"cell": {"a": 6.105, "c": 3.723}, "sites": [["Rb", "2e", 0, 0.5, 0.5], ["Al", "1a", 0, 0, 0], ["H", "1b", 0, 0, 0.5], ["H", "4j", 0.2007, 0.2007, 0]], "relaxed_in": "r²SCAN", "starting_structure": "a calculated one, made by putting other elements into a structure from the Materials Project or the Crystallography Open Database and relaxing it with the learned potential PET-OMat"}, "ground_state": {"method": "r²SCAN", "program": "dft", "energy_above_hull_meV_per_atom": 0, "magnetic_order": "none"}, "notes_on_the_results": {"notes": ["By Löwdin's projections, Al's p orbital along the axis of Vzz holds 0.57 electrons, and the two across it 0.79 each on average. These counts move charge from anions to cations, so they compare only between sites with like neighbours, and to about 0.03 electron. In our tests such counts followed large changes of a gradient, but not always those of about 10%.", "The remaining notes are on the crystal's structure and ground state.", "Learned potentials relaxed some other structures of this formula and put them higher, and DFT didn't calculate them, so one may still be lower."]}, "run_times": {"this_property": ["r²SCAN single point with electric field gradients (8 atoms, 252 k-points): 4 s on 4 vCPUs (Intel Xeon).", "r²SCAN single point (8 atoms, 252 k-points): 5 s on 4 vCPUs (Intel Xeon).", "Together these used 36 vCPU-seconds."]}}